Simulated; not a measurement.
{"formula": "AgCrF5", "space_group": "C2/m", "property": "lattice thermal conductivity", "of": {"temperature_K": 300}, "method": {"name": "harmonic phonons by finite displacements in r²SCAN+U", "program": "Our DFT code for the forces and phonopy 4.13 for the interpolation, with our own scripts for the force constants and sums", "known_error": "In our tests of r²SCAN, 11 of 136 crystals with a measured structure had an imaginary mode, and in 7 crystals whose lowest mode was at 20i to 73i cm⁻¹, VASP's lay within 9 cm⁻¹ of it."}, "notes": ["Wavevectors q are in the reciprocal axes of the conventional cell.", "The remaining notes are on the crystal's structure and ground state.", "r²SCAN+U can choose the wrong magnetic order, or give one to a crystal that really has none."], "caution": "Some of these results are doubtful; see the notes after them.", "values": {"conductivity_W_per_m_K": null}, "structure": {"cell": {"a": 7.259, "b": 7.937, "c": 3.828, "beta": 116.25}, "sites": [["Ag", "2a", 0, 0, 0], ["Cr", "2b", 0, 0.5, 0], ["F", "2d", 0, 0.5, 0.5], ["F", "4g", 0, 0.2621, 0], ["F", "4i", 0.2088, 0, 0.7475]], "relaxed_in": "r²SCAN+U (U = 1 eV on Cr)", "starting_structure": "a calculated one from the Alexandria database"}, "ground_state": {"method": "r²SCAN+U", "program": "our DFT code", "energy_above_hull_meV_per_atom": 33, "magnetic_order": "antiferromagnetic"}, "notes_on_the_results": {"notes": ["No conductivity was calculated, since the Boltzmann equation needs every phonon to be real.", "There are imaginary modes at 4 of the 6 wavevectors that were calculated. The lowest calculated mode is 63i cm⁻¹ at q = (1, 0, 1/2). It has 100% of its kinetic energy on F. F moves furthest. So the crystal would distort at 0 K, unless zero-point motion prevents it. Heat can make such a structure stable, which harmonic phonons can't show.", "The remaining notes are on the crystal's structure and ground state.", "The crystal's relaxation began in space group Immm with 7 atoms in the primitive cell, and didn't keep that symmetry.", "The crystal has moments on Ag, which has no U, and in our tests on such compounds the gap in r²SCAN+U was typically a third of HSE06's."]}, "run_times": {"this_property": ["Our DFT code, r²SCAN+U single point, 71 runs (spin-polarised): from 20 s (14 atoms, 320 k-points) to 85 s (28 atoms, 160 k-points) on 16 vCPUs (AMD EPYC), summing to 60 min.", "Our DFT code, PBEsol+U single point, 4 runs (14 atoms, spin-polarised): from 9 s (32 k-points, light settings) to 16 s (45 k-points) on 4 vCPUs (AMD EPYC), summing to 44 s.", "Our DFT code, PBEsol+U single point, 2 runs (14 atoms, spin-polarised): 11 s (256 k-points) and 13 s (200 k-points) on 16 vCPUs (AMD EPYC).", "Our DFT code, PBEsol+U search for the lowest filling of the orbitals, 2 runs (14 atoms, 18 k-points, spin-polarised, light settings): 5 to 8 s each on 4 vCPUs (AMD EPYC).", "Our DFT code, PBEsol+U relaxation (14 atoms, 100 k-points, spin-polarised, 5 steps): 11 s on 16 vCPUs (AMD EPYC).", "Our DFT code, PBEsol+U single point with band energies, 2 runs (14 atoms, 200 k-points, spin-polarised): 9 s (bands at 51 k-points) and 18 s (bands at 173 k-points) on 16 vCPUs (AMD EPYC).", "Our DFT code, PBEsol+U DFPT permittivity and Born charges with their ground state (14 atoms, 200 k-points, further k-points of its own for the field's response, spin-polarised): 67 s on 16 vCPUs (AMD EPYC).", "phonopy, phonon spectrum and thermal properties from given force constants (7 atoms): 3 s on 4 vCPUs (AMD EPYC).", "phonopy, phonon density of states from given force constants (7 atoms): 2 s on 4 vCPUs (AMD EPYC).", "Together these used 17 vCPU-hours."]}}